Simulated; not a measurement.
{"formula": "C18H15BrNO3P", "space_group": "P-1", "property": "Bader charges", "method": {"name": "r²SCAN+rVV10, with Bader's analysis of the density", "program": "our DFT code", "known_error": "In our tests on over 100 crystals, our DFT code's and VASP's mean charges of an element differed by 0.01 e in the median, and by about 0.3 e at most, in perchlorates, where our DFT code's match a calculation with all the electrons."}, "notes": ["Sites are numbered by element in the order of the structure's list, and are given only where an element's atoms differ by 0.05 e or more.", "A Bader charge is not an oxidation state: in a salt it's usually smaller, and in an alloy it also counts how the atoms share the space.", "Our own script averages the atoms' charges, and gives any maximum of the density on a bond between two like atoms of a non-metal or metalloid to those atoms.", "The remaining notes are on the crystal's structure and ground state.", "In a crystal of molecules, the gap in r²SCAN+rVV10 was typically 35 to 45% narrower than by G₀W₀ in our tests."], "values": {"mean_charges_e": {"C": 0.04, "H": 0.1, "P": 3.8, "O": -1.45, "N": -1.68, "Br": -0.09}, "charges_of_unlike_sites_e": {"C1": 0.02, "C2": -0.13, "C3": -0.04, "C4": -0.02, "C5": 0.02, "C6": -0.04, "C7": -0.01, "C8": -0.02, "C9": -0.03, "C10": 0.38, "C11": -0.03, "C12": -0.03, "C13": -0.03, "C14": 0.37, "C15": -0.03, "C16": -0.01, "C17": -0.01, "C18": 0.38, "H1": 0.07, "H2": 0.08, "H3": 0.06, "H4": 0.08, "H5": 0.09, "H6": 0.08, "H7": 0.06, "H8": 0.07, "H9": 0.06, "H10": 0.07, "H11": 0.07, "H12": 0.08, "H13": 0.51, "H14": 0.1, "H15": 0.08, "O1": -1.53, "O2": -1.41, "O3": -1.41}, "mean_basin_volumes_Å3": {"C": 11.3, "H": 6.3, "P": 3.0, "O": 15.4, "N": 14.8, "Br": 36.7}}, "structure": {"cell": {"a": 9.916, "b": 10.205, "c": 10.377, "alpha": 107.61, "beta": 96.09, "gamma": 117.84}, "sites": [["C", "2i", -0.0096, 0.3197, 0.0605], ["C", "2i", 0.0106, 0.39, 0.2039], ["C", "2i", 0.0648, 0.1944, 0.6314], ["C", "2i", 0.1052, 0.4074, 0.0049], ["C", "2i", 0.1406, 0.5413, 0.2916], ["C", "2i", 0.1465, 0.3507, 0.6363], ["C", "2i", 0.1471, 0.135, 0.6869], ["C", "2i", 0.2368, 0.5597, 0.0893], ["C", "2i", 0.2508, 0.2231, 0.2282], ["C", "2i", 0.2556, 0.6271, 0.2338], ["C", "2i", 0.2758, 0.1717, 0.333], ["C", "2i", 0.2963, 0.1822, 0.107], ["C", "2i", 0.3108, 0.4496, 0.6987], ["C", "2i", 0.3111, 0.2349, 0.7462], ["C", "2i", 0.3459, 0.0795, 0.3181], ["C", "2i", 0.3687, 0.0925, 0.0914], ["C", "2i", 0.3947, 0.392, 0.7545], ["C", "2i", 0.3923, 0.0421, 0.1972], ["H", "2i", 0.0634, 0.8815, 0.416], ["H", "2i", 0.1109, 0.7999, 1.0053], ["H", "2i", 0.0821, 0.3954, 0.5916], ["H", "2i", 0.0913, 0.3564, 0.8929], ["H", "2i", 0.0865, 0.0139, 0.6847], ["H", "2i", 0.1559, 0.5924, 0.404], ["H", "2i", 0.196, 0.2944, 0.2406], ["H", "2i", 0.2407, 0.2029, 0.4277], ["H", "2i", 0.2756, 0.2203, 0.024], ["H", "2i", 0.3233, 0.6248, 0.0419], ["H", "2i", 0.3746, 0.5719, 0.7039], ["H", "2i", 0.3613, 0.0377, 0.3995], ["H", "2i", 0.379, 0.8231, 0.4259], ["H", "2i", 0.4055, 0.06, -0.0016], ["H", "2i", 0.5226, 0.4669, 0.803], ["P", "2i", 0.4667, 0.0888, 0.7097], ["O", "2i", 0.353, 0.9466, 0.5791], ["O", "2i", 0.3946, 0.1767, 0.8049], ["O", "2i", 0.4617, 0.9488, 0.1718], ["N", "2i", 0.3881, 0.7775, 0.3269], ["Br", "2i", 0.1387, 0.7298, 0.7139]], "relaxed_in": "r²SCAN+rVV10", "starting_structure": "a measured one from the Crystallography Open Database"}, "ground_state": {"method": "r²SCAN+rVV10", "program": "our DFT code", "energy_above_hull_meV_per_atom": 218, "magnetic_order": "none"}, "notes_on_the_results": {"notes": ["The basins leave out 6% of the cell, where the density is under 0.001 electrons per bohr³.", "The remaining notes are on the crystal's structure and ground state.", "Its volume ends 7% smaller than in the measured structure from which it began. The calculation leaves out thermal and zero-point expansion."]}, "run_times": {"this_property": ["Our DFT code, r²SCAN+rVV10 single point with Bader charges (78 atoms, 4×4×4 k-mesh): 2.6 min on 16 vCPUs (Intel Xeon)."]}}